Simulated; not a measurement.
{"formula": "Ba2Sr3Ca9", "space_group": "Immm", "property": "Bader charges", "method": {"name": "r²SCAN, with Bader's analysis of the density", "program": "our DFT code", "known_error": "In our tests on over 100 crystals, our DFT code's and VASP's mean charges of an element differed by 0.01 e in the median, and by about 0.3 e at most, in perchlorates, where our DFT code's match a calculation with all the electrons."}, "notes": ["Sites are numbered by element in the order of the structure's list, and are given only where an element's atoms differ by 0.05 e or more.", "A Bader charge is not an oxidation state: in a salt it's usually smaller, and in an alloy it also counts how the atoms share the space.", "Our own script averages the atoms' charges, and gives any maximum of the density on a bond between two like atoms of a non-metal or metalloid to those atoms.", "Electrons between the atoms, as in an electride, count as an atom's unless the density has a maximum there."], "caution": "The crystal's structure or ground state is in some doubt; see the notes after the results.", "values": {"mean_charges_e": {"Ba": 0.69, "Sr": 0.57, "Ca": -0.34}, "charges_of_unlike_sites_e": {"Sr1": 0.91, "Sr2": 0.4, "Ca1": -0.06, "Ca2": -0.23, "Ca3": -0.53}, "mean_basin_volumes_Å3": {"Ba": 45.2, "Sr": 39.5, "Ca": 55.7}}, "structure": {"cell": {"a": 6.563, "b": 12.181, "c": 17.767}, "sites": [["Ba", "4i", 0, 0, 0.3141], ["Sr", "2b", 0, 0.5, 0.5], ["Sr", "4h", 0, 0.1864, 0.5], ["Ca", "2d", 0.5, 0, 0.5], ["Ca", "8l", 0, 0.1666, 0.1044], ["Ca", "8l", 0, 0.3415, 0.284]], "relaxed_in": "r²SCAN", "starting_structure": "a calculated one from the Alexandria database"}, "ground_state": {"method": "r²SCAN", "program": "our DFT code", "energy_above_hull_meV_per_atom": 107, "magnetic_order": "none", "kind_of_order_is_decided_in_this_method": false}, "notes_on_the_results": {"notes": ["The remaining notes are on the crystal's structure and ground state.", "A rougher run with a net moment of 2 μB held in the primitive cell lay 19.2 meV per atom lower, so a state with moments probably lies lower."]}, "run_times": {"this_property": ["Our DFT code, r²SCAN single point with Bader charges (14 atoms, 135 k-points): 15 s on 16 vCPUs (AMD EPYC)."]}}